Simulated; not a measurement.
{"series": "Monolayers with Se on the site of a cation", "what_changes": "the host", "about": "These values are gathered from the members' own records, and the series may have further members that aren't given here. A pair of members is compared in the methods that have both. The methods disagree on it if two put it in opposite orders, each by more than any stated margin, and it's otherwise too close to tell if one is within that margin. Signs are counted likewise. A percentage is null where the mean size is within the margin. Agreement between methods doesn't show that they're right.", "quantities": [{"quantity": "the neutral defect's formation energy, with every element from its own phase, in eV", "methods_and_checks": ["Plane-wave DFT, of single defects or pairs in free-standing monolayers, in cells of 72 to 252 sites at Γ, with no spin–orbit coupling. Each charge's lowest shape and spin was searched for, and charged cells are corrected to a lone defect. HSE06, r²SCAN+rVV10 and rev-vdW-DF2 are relaxed on their own lattices. The screened hybrid, whose exact exchange follows the sheet's screening, is a single point on HSE06's structure. X_Y is X on a site of Y, v a vacancy, ad an adatom and i an interstitial. The levels missed their lab check, by about 15% of the gap against 12 that were measured on substrates, and ordered those no better than chance. HSE06's type of doping was right in 24 of 26 cases. No formation energy was checked against a measurement."], "members": [{"member": "Se_W in WSe₂", "HSE06": 5.52, "r²SCAN+rVV10": 5.02, "rev-vdW-DF2": 4.68}, {"member": "Se_Mo in MoSe₂", "HSE06": 5.83, "r²SCAN+rVV10": 5.36, "rev-vdW-DF2": 5.0}, {"member": "Se_In in InSe", "note": "At the charge 0, r²SCAN+rVV10 has another shape or spin than HSE06, and rev-vdW-DF2 starts from that.", "HSE06": 2.73, "r²SCAN+rVV10": 2.79, "rev-vdW-DF2": 2.39}, {"member": "Se_Hf in HfSe₂", "note": "The defect overlaps its images, so this value depends on the cell's size. In r²SCAN+rVV10 it moves by +0.17 eV from Γ to the zone's boundary.", "HSE06": 5.59, "r²SCAN+rVV10": 5.4, "rev-vdW-DF2": 4.64}, {"member": "Se_Zr in ZrSe₂", "note": "The defect overlaps its images, so this value depends on the cell's size. In r²SCAN+rVV10 it moves by +0.16 eV from Γ to the zone's boundary.", "HSE06": 5.64, "r²SCAN+rVV10": 5.53, "rev-vdW-DF2": 4.77}, {"member": "Se_Pt in PtSe₂", "note": "Its reservoir is a metal that HSE06 suits poorly. The defect overlaps its images, so this value depends on the cell's size. In r²SCAN+rVV10 it moves by +0.21 eV from Γ to the zone's boundary.", "HSE06": 2.35, "r²SCAN+rVV10": 1.78, "rev-vdW-DF2": 1.44}, {"member": "Se_Sn in SnSe₂", "HSE06": 2.1, "r²SCAN+rVV10": 1.95, "rev-vdW-DF2": 1.47}, {"member": "Se_Pd in PdSe₂", "note": "Its reservoir is a metal that HSE06 suits poorly.", "HSE06": 1.88, "r²SCAN+rVV10": 1.34, "rev-vdW-DF2": 1.15}, {"member": "Se_Ga in GaSe", "HSE06": 2.92, "r²SCAN+rVV10": 2.89, "rev-vdW-DF2": 2.58}, {"member": "Se_Sn in SnSe", "note": "At the charge 0 the same atoms were 0.5 eV lower as another defect, in HSE06, which isn't counted.", "HSE06": 1.52, "r²SCAN+rVV10": 1.68, "rev-vdW-DF2": 1.85}, {"member": "Se_Ge in GeSe", "note": "At the charge 0 the same atoms were 0.7 eV lower as another defect, in HSE06, which isn't counted.", "HSE06": 1.18, "r²SCAN+rVV10": 1.18, "rev-vdW-DF2": 1.33}, {"member": "Se_Mo in MoSSe", "HSE06": 6.39, "r²SCAN+rVV10": 5.9, "rev-vdW-DF2": 5.54}, {"member": "Se_W in WSSe", "HSE06": 6.17, "r²SCAN+rVV10": 5.67, "rev-vdW-DF2": 5.32}], "agreement": {"margin": 0.1, "all methods": {"on_each_member's_sign": {"agree": 13, "disagree": 0}, "on_each_pair's_order": {"agree": 67, "disagree": 6, "too_close_to_tell": 5}}, "r²SCAN+rVV10 against HSE06": {"on_each_member's_sign": {"agree": 13, "disagree": 0}, "on_each_pair's_order": {"agree": 70, "disagree": 3, "too_close_to_tell": 5}, "mean_difference": -0.256, "mean_absolute_difference_as_percent_of_the_mean_size": 7.6, "mean_absolute_difference_in_changes_between_members_as_percent_of_their_mean_size": 13.2}, "rev-vdW-DF2 against HSE06": {"on_each_member's_sign": {"agree": 13, "disagree": 0}, "on_each_pair's_order": {"agree": 70, "disagree": 4, "too_close_to_tell": 4}, "mean_difference": -0.589, "mean_absolute_difference_as_percent_of_the_mean_size": 17.3, "mean_absolute_difference_in_changes_between_members_as_percent_of_their_mean_size": 19.0}}}, {"quantity": "the (+1/0) level, in eV above the middle of each method's own gap", "methods_and_checks": ["Plane-wave DFT, of single defects or pairs in free-standing monolayers, in cells of 72 to 252 sites at Γ, with no spin–orbit coupling. Each charge's lowest shape and spin was searched for, and charged cells are corrected to a lone defect. HSE06, r²SCAN+rVV10 and rev-vdW-DF2 are relaxed on their own lattices. The screened hybrid, whose exact exchange follows the sheet's screening, is a single point on HSE06's structure. X_Y is X on a site of Y, v a vacancy, ad an adatom and i an interstitial. The levels missed their lab check, by about 15% of the gap against 12 that were measured on substrates, and ordered those no better than chance. HSE06's type of doping was right in 24 of 26 cases. No formation energy was checked against a measurement."], "members": [{"member": "Se_W in WSe₂", "note": "HSE06's gap is 2.08 eV.", "HSE06": -0.84, "screened hybrid": -0.81, "r²SCAN+rVV10": -0.8, "rev-vdW-DF2": -0.85}, {"member": "Se_Mo in MoSe₂", "note": "HSE06's gap is 1.98 eV.", "HSE06": -0.77, "screened hybrid": -0.74, "r²SCAN+rVV10": -0.72, "rev-vdW-DF2": -0.79}, {"member": "Se_In in InSe", "note": "HSE06's gap is 2.27 eV. At the charge 0, r²SCAN+rVV10 has another shape or spin than HSE06, and rev-vdW-DF2 starts from that.", "HSE06": -0.48, "screened hybrid": -0.61, "r²SCAN+rVV10": -0.72}, {"member": "Se_Hf in HfSe₂", "note": "No such level was found in or near the gap."}, {"member": "Se_Zr in ZrSe₂", "note": "No such level was found in or near the gap."}, {"member": "Se_Pt in PtSe₂", "note": "HSE06's gap is 1.98 eV.", "HSE06": -0.77, "screened hybrid": -0.71, "r²SCAN+rVV10": -0.74, "rev-vdW-DF2": -0.75}, {"member": "Se_Sn in SnSe₂", "note": "HSE06's gap is 1.52 eV. In HSE06 and the screened hybrid the perfect sheet's own level for trapped holes is deeper than this one or within 0.2 eV of it, so in this step the defect holds them little better, if at all. At the charge +1 the carrier is lower when spread over the cell in r²SCAN+rVV10, where a higher state that holds it is counted. In HSE06 the charge +1 is never the lowest (negative U).", "HSE06": -0.94, "screened hybrid": -1.12, "r²SCAN+rVV10": -1.34, "rev-vdW-DF2": -1.11}, {"member": "Se_Pd in PdSe₂", "note": "HSE06's gap is 2.21 eV.", "HSE06": -1.2, "screened hybrid": -1.14, "r²SCAN+rVV10": -1.09, "rev-vdW-DF2": -1.02}, {"member": "Se_Ga in GaSe", "note": "HSE06's gap is 2.85 eV.", "HSE06": -0.94, "screened hybrid": -1.05, "r²SCAN+rVV10": -1.15, "rev-vdW-DF2": -0.86}, {"member": "Se_Sn in SnSe", "note": "HSE06's gap is 1.60 eV. At the charge 0 the same atoms were 0.5 eV lower as another defect, in HSE06, which isn't counted. In HSE06 the charge +1 is never the lowest (negative U).", "HSE06": -0.89, "screened hybrid": -0.93, "r²SCAN+rVV10": -0.78, "rev-vdW-DF2": -0.44}, {"member": "Se_Ge in GeSe", "note": "HSE06's gap is 1.91 eV. At the charge +1, r²SCAN+rVV10 has another shape or spin than HSE06, and rev-vdW-DF2 starts from that. At the charge 0 the same atoms were 0.7 eV lower as another defect, in HSE06, which isn't counted.", "HSE06": -1.04, "screened hybrid": -1.03, "r²SCAN+rVV10": -1.04}, {"member": "Se_Mo in MoSSe", "note": "HSE06's gap is 2.10 eV.", "HSE06": -0.74, "screened hybrid": -0.72, "r²SCAN+rVV10": -0.73, "rev-vdW-DF2": -0.79}, {"member": "Se_W in WSSe", "note": "HSE06's gap is 2.24 eV.", "HSE06": -0.83, "screened hybrid": -0.81, "r²SCAN+rVV10": -0.82, "rev-vdW-DF2": -0.88}], "agreement": {"margin": 0.1, "all methods": {"on_each_member's_sign": {"agree": 11, "disagree": 0}, "on_each_pair's_order": {"agree": 20, "disagree": 6, "too_close_to_tell": 29}}, "screened hybrid against HSE06": {"on_each_member's_sign": {"agree": 11, "disagree": 0}, "on_each_pair's_order": {"agree": 32, "disagree": 0, "too_close_to_tell": 23}, "mean_difference": -0.0209, "mean_absolute_difference_as_percent_of_the_mean_size": 7.3, "mean_absolute_difference_in_changes_between_members_as_percent_of_their_mean_size": 44.3}, "r²SCAN+rVV10 against HSE06": {"on_each_member's_sign": {"agree": 11, "disagree": 0}, "on_each_pair's_order": {"agree": 24, "disagree": 1, "too_close_to_tell": 30}, "mean_difference": -0.0445, "mean_absolute_difference_as_percent_of_the_mean_size": 12.8, "mean_absolute_difference_in_changes_between_members_as_percent_of_their_mean_size": 84.6}, "rev-vdW-DF2 against HSE06": {"on_each_member's_sign": {"agree": 9, "disagree": 0}, "on_each_pair's_order": {"agree": 12, "disagree": 3, "too_close_to_tell": 21}, "mean_difference": 0.0478, "mean_absolute_difference_as_percent_of_the_mean_size": 13.0, "mean_absolute_difference_in_changes_between_members_as_percent_of_their_mean_size": 126.2}}}, {"quantity": "the (0/-1) level, in eV above the middle of each method's own gap", "methods_and_checks": ["Plane-wave DFT, of single defects or pairs in free-standing monolayers, in cells of 72 to 252 sites at Γ, with no spin–orbit coupling. Each charge's lowest shape and spin was searched for, and charged cells are corrected to a lone defect. HSE06, r²SCAN+rVV10 and rev-vdW-DF2 are relaxed on their own lattices. The screened hybrid, whose exact exchange follows the sheet's screening, is a single point on HSE06's structure. X_Y is X on a site of Y, v a vacancy, ad an adatom and i an interstitial. The levels missed their lab check, by about 15% of the gap against 12 that were measured on substrates, and ordered those no better than chance. HSE06's type of doping was right in 24 of 26 cases. No formation energy was checked against a measurement."], "members": [{"member": "Se_W in WSe₂", "note": "HSE06's gap is 2.08 eV.", "HSE06": 0.25, "screened hybrid": 0.28, "r²SCAN+rVV10": 0.3, "rev-vdW-DF2": 0.33}, {"member": "Se_Mo in MoSe₂", "note": "HSE06's gap is 1.98 eV.", "HSE06": 0.24, "screened hybrid": 0.29, "r²SCAN+rVV10": 0.3, "rev-vdW-DF2": 0.33}, {"member": "Se_In in InSe", "note": "HSE06's gap is 2.27 eV. At the charge 0, r²SCAN+rVV10 has another shape or spin than HSE06, and rev-vdW-DF2 starts from that.", "HSE06": -0.02, "screened hybrid": -0.01, "r²SCAN+rVV10": -0.07, "rev-vdW-DF2": 0.17}, {"member": "Se_Hf in HfSe₂", "note": "HSE06's gap is 1.36 eV. At the charge -1 the carrier is lower when spread over the cell in r²SCAN+rVV10, where a higher state that holds it is counted. In HSE06 the charge -1 is never the lowest (negative U).", "HSE06": 0.82, "screened hybrid": 0.75, "r²SCAN+rVV10": 0.82}, {"member": "Se_Zr in ZrSe₂", "note": "HSE06's gap is 1.21 eV. At the charge -1 the carrier is lower when spread over the cell in HSE06 and r²SCAN+rVV10, where a higher state that holds it is counted. In HSE06 the charge -1 is never the lowest (negative U).", "HSE06": 0.84, "screened hybrid": 0.76, "r²SCAN+rVV10": 0.8}, {"member": "Se_Pt in PtSe₂", "note": "No such level was found in or near the gap."}, {"member": "Se_Sn in SnSe₂", "note": "HSE06's gap is 1.52 eV.", "HSE06": 1.25, "screened hybrid": 1.23}, {"member": "Se_Pd in PdSe₂", "note": "HSE06's gap is 2.21 eV.", "HSE06": 1.33, "screened hybrid": 1.24, "r²SCAN+rVV10": 1.17, "rev-vdW-DF2": 1.07}, {"member": "Se_Ga in GaSe", "note": "HSE06's gap is 2.85 eV.", "HSE06": -0.27, "screened hybrid": -0.27, "r²SCAN+rVV10": -0.31, "rev-vdW-DF2": -0.02}, {"member": "Se_Sn in SnSe", "note": "HSE06's gap is 1.60 eV. A carrier spreads over the cell at one of the two charges, so this value depends on the cell's size. In r²SCAN+rVV10 it moves by +0.20 eV from Γ to the zone's boundary. At the charge 0 the same atoms were 0.5 eV lower as another defect, in HSE06, which isn't counted. In HSE06 the charge -1 is never the lowest (negative U).", "HSE06": -0.17, "screened hybrid": -0.17, "r²SCAN+rVV10": -0.42, "rev-vdW-DF2": -0.52}, {"member": "Se_Ge in GeSe", "note": "HSE06's gap is 1.91 eV. In rev-vdW-DF2 a carrier spreads over the cell, unlike in HSE06. At the charge 0 the same atoms were 0.7 eV lower as another defect, in HSE06, which isn't counted.", "HSE06": 0.04, "screened hybrid": -0.04, "r²SCAN+rVV10": -0.02, "rev-vdW-DF2": -0.23}, {"member": "Se_Mo in MoSSe", "note": "HSE06's gap is 2.10 eV.", "HSE06": 0.32, "screened hybrid": 0.35, "r²SCAN+rVV10": 0.38, "rev-vdW-DF2": 0.39}, {"member": "Se_W in WSSe", "note": "HSE06's gap is 2.24 eV.", "HSE06": 0.32, "screened hybrid": 0.34, "r²SCAN+rVV10": 0.37, "rev-vdW-DF2": 0.37}], "agreement": {"margin": 0.1, "all methods": {"on_each_member's_sign": {"agree": 9, "disagree": 0, "too_close_to_tell": 3}, "on_each_pair's_order": {"agree": 55, "disagree": 1, "too_close_to_tell": 10}}, "screened hybrid against HSE06": {"on_each_member's_sign": {"agree": 10, "disagree": 0, "too_close_to_tell": 2}, "on_each_pair's_order": {"agree": 56, "disagree": 0, "too_close_to_tell": 10}, "mean_difference": -0.0167, "mean_absolute_difference_as_percent_of_the_mean_size": 8.2, "mean_absolute_difference_in_changes_between_members_as_percent_of_their_mean_size": 9.5}, "r²SCAN+rVV10 against HSE06": {"on_each_member's_sign": {"agree": 9, "disagree": 0, "too_close_to_tell": 2}, "on_each_pair's_order": {"agree": 46, "disagree": 0, "too_close_to_tell": 9}, "mean_difference": -0.0345, "mean_absolute_difference_as_percent_of_the_mean_size": 17.7, "mean_absolute_difference_in_changes_between_members_as_percent_of_their_mean_size": 19.7}, "rev-vdW-DF2 against HSE06": {"on_each_member's_sign": {"agree": 6, "disagree": 0, "too_close_to_tell": 3}, "on_each_pair's_order": {"agree": 27, "disagree": 1, "too_close_to_tell": 8}, "mean_difference": -0.0167, "mean_absolute_difference_as_percent_of_the_mean_size": 54.4, "mean_absolute_difference_in_changes_between_members_as_percent_of_their_mean_size": 51.5}}}]}